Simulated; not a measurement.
{"material": "I4₁/amd WB(001) on P2₁/m MoTe₂(001)", "family": "joints between two conductors", "design": {"substrate": "MoTe2 P2_1/m", "film": "WB", "fit": 1}, "method": "One abrupt interface between two stoichiometric slabs in vacuum, at 0 K, with the film strained to the substrate. Indices are on the axes of each space group's standard setting. Each crystal was relaxed beforehand in r²SCAN+rVV10 in VASP. The learned potential PET-MAD ranked its faces and endings, and with D3 chose the arrangement, and but for magnetic metals and some other magnets set the film's thinning and inner displacements and each slab's far face, which DFT holds as they are. r²SCAN+rVV10 in our DFT code (PAW, 480 eV, dipole correction) relaxed up to 6 Å on each side of the interface, and the same atoms of each slab alone, for up to three pairs of endings. The values are those of the pair with the highest work of separation less the cost of its two cuts, which is the potential's less what the bare slabs gain in DFT.", "check_against_measurements": {"summary": "The works were compared with published values for 30 pairs. The 6 pairs of solid elements, whose values rest on estimated surface energies, were 0.27 J/m² off (root mean square), but the 24 of a metal on a carbide, nitride or boride, mostly measured as liquid drops and then raised by 28% (the median by which the solid metals' calculated surface energies exceed their liquids' measured surface tensions), were 1.3 J/m² too high on average, and their differences hardly beat predicting none (1.15 against 1.26 J/m²). The work functions of 41 faces, nearly all of elements, were 0.31 eV off, and 0.11 eV too low on average. Works between other compounds, and the distance, are unchecked. About a fifth of the library was added after this comparison: most of its magnets, ordered alloys and semimetals, every crystal of over 24 atoms, and those with Pr, Nd or a noble gas.", "properties": {"work of separation": {"bar": "missed, with an error in a change of 1.18 J/m², against a bar of 0.45 and 1.44 for predicting no change", "least_change_taken_as_resolved": "1.45 J/m²"}, "contact potential": {"bar": "missed, with an error in a change of 0.41 eV, against a bar of 0.30 and 0.82 for predicting no change", "least_change_taken_as_resolved": "0.45 eV"}}}, "warnings": ["Nothing tests how far the two crystals would react in time, or whether this interface could be grown. Other faces, endings or oxygen contents can give very different values."], "caution": "Some of these results are doubtful; see the notes after them.", "substrate": {"formula": "MoTe2", "space_group": "P2_1/m", "lattice_lengths_A": [6.331, 3.497, 14.167], "face": "(001)", "cells_in_the_ending": 1, "outer_planes_before_relaxing": "Te, Te at 0.6 Å, Mo₂ at 2.1 Å", "on_the_relaxed_bare_face": "each element's outermost atom lies at a depth of 0.0 Å for Te and 1.9 Å for Mo", "bare_work_function_eV": 4.77}, "film": {"formula": "WB", "space_group": "I4_1/amd", "lattice_lengths_A": [3.123, 3.123, 16.836], "face": "(001)", "cells_in_the_ending": 1, "outer_planes_before_relaxing": "B, W at 0.7 Å, W at 2.5 Å", "on_the_relaxed_bare_face": "each element's outermost atom lies at a depth of 0.0 Å for B and 0.5 Å for W", "note": "The lattice lengths are the unstrained crystal's, and the bare levels the strained film's.", "bare_work_function_eV": 4.62}, "fit": "9 cells of WB(001) on 4 of MoTe₂(001), with [2-10] along [010], in 88.6 Å² and 156 atoms; the film is strained by +3.3% and −2.3% in the plane and −0.2% along its normal", "values": {"work_of_separation_J_per_m2": 1.25, "shortest_distance_across_A": 2.7, "contact_potential_eV": -0.14}, "standard_errors": {"contact_potential_eV": 0.01}, "definitions": {"work_of_separation_J_per_m2": "The energy to part the interface into two relaxed slabs, with the film still strained.", "shortest_distance_across_A": "The shortest distance between an atom of the substrate and one of the film.", "contact_potential_eV": "The film's work function less the substrate's, on the bare faces that join.", "standard_errors": "Rough allowances for tied endings, a field in a slab, charge in r²SCAN's bands or a semimetal's gap on the k-mesh. They aren't statistical, and leave out the method's own error."}, "search": ["the learned potential PET-MAD, with D3's dispersion, relaxed 32 placings of 2 pairs of endings, and has a work of separation of 1.08 J/m² for this one", "MoTe₂ ends, before relaxing and in one cell of its face, in Te, Te at 0.6 Å, Mo₂ at 2.1 Å", "WB ends, before relaxing and in one cell of its face, in B, W at 0.7 Å, W at 2.5 Å"], "other_endings": ["in the same DFT with MoTe₂ ending in another arrangement of the same planes, which ranks 0.00 J/m² behind: contact potential −0.13 eV and work of separation 1.24 J/m², with a bare work function of 4.75 eV for MoTe₂ and W–Te nearest across (its joined cell's furthest atom, of Te, moved 0.52 Å)", "another pair of endings ties with the first, in this ranking or in the potential's alone, so its values could have come first"], "bonding": "shortest distance across 2.70 Å (W–Te, the film's atom first); contacts within 1.17 times their covalent radii and 0.7 Å of both atoms' shortest: W–Te 10.2 per nm² at 2.70–3.27 Å", "structure": {"cell_A": [[-6.995, 0.0, 0.0], [-3.497, -12.662, 0.0], [0.0, 0.0, 38.4]], "symbols": "Te Te Mo Mo Te Te Te Te Mo Mo Te Te Te Te Mo Mo Te Te Te Te Mo Mo Te Te Te Te Mo Mo Te Te Te Te Mo Mo Te Te Te Te Mo Mo Te Te Te Te Mo Mo Te Te B W W B B W W B B W W B B W W B B W W B B W W B B W W B B W W B B W W B B W W B B W W B B W W B B W W B B W W B B W W B B W W B B W W B B W W B B W W B B W W B B W W B B W W B B W W B B W W B B W W B B W W B B W W B", "substrate_atoms": 48, "positions_from_the_learned_potential_A": [[-6.12, -1.29, 7.0], [-4.37, -4.43, 7.57], [-4.37, -1.95, 8.95], [-6.12, -6.0, 9.15], [-6.12, -3.53, 10.5], [-4.37, -0.33, 11.1], [-4.37, -2.74, 14.11], [-9.59, -12.31, 14.7], [-6.31, -2.18, 15.99], [-4.23, -4.48, 16.08], [-4.36, -0.77, 17.38], [-6.18, -4.05, 17.88], [-2.62, -1.29, 7.0], [-7.87, -4.43, 7.57], [-0.87, -1.95, 8.95], [-2.62, -6.0, 9.15], [-2.62, -3.53, 10.5], [-0.87, -0.33, 11.1], [-0.84, -2.9, 13.92], [-6.08, -12.33, 14.46], [-2.4, -2.09, 15.92], [-8.02, -4.6, 16.02], [-0.86, -0.6, 17.65], [-2.57, -3.72, 17.96], [-6.12, -7.62, 7.0], [-4.37, -10.76, 7.57], [-4.37, -8.29, 8.95], [-6.12, -12.33, 9.15], [-6.12, -9.86, 10.5], [-4.37, -6.66, 11.1], [-4.36, -9.22, 13.98], [-6.08, -5.99, 14.57], [-5.98, -8.42, 15.99], [-4.53, -10.86, 16.13], [-4.24, -6.85, 17.54], [-6.0, -9.98, 18.13], [-2.62, -7.62, 7.0], [-7.87, -10.76, 7.57], [-7.87, -8.29, 8.95], [-9.62, -12.33, 9.15], [-9.62, -9.86, 10.5], [-7.87, -6.66, 11.1], [-7.83, -9.17, 14.12], [-2.68, -6.08, 14.45], [-2.71, -8.5, 15.96], [-7.61, -10.84, 16.18], [-7.9, -7.08, 17.53], [-9.59, -10.28, 17.9], [-3.29, -8.27, 31.4], [-8.15, -7.57, 30.91], [-3.28, -8.27, 29.09], [-9.7, -10.38, 28.46], [-8.92, -8.97, 27.37], [-6.78, -8.27, 26.69], [-8.92, -8.96, 24.93], [-4.06, -9.67, 24.23], [-9.7, -10.38, 23.18], [-7.57, -9.65, 22.53], [-9.68, -10.38, 20.61], [-7.59, -9.68, 20.29], [-4.84, -11.09, 31.4], [-9.7, -10.38, 30.91], [-4.84, -11.08, 29.09], [-0.76, -0.53, 28.46], [-3.48, -11.79, 27.37], [-8.34, -11.09, 26.69], [-3.48, -11.79, 24.93], [-5.62, -12.49, 24.23], [-0.76, -0.54, 23.18], [-9.14, -12.5, 22.53], [-0.78, -0.56, 20.54], [-9.11, -12.49, 20.25], [-7.56, -9.68, 31.4], [-5.43, -8.98, 30.91], [-7.56, -9.68, 29.09], [-6.98, -11.79, 28.46], [-6.2, -10.38, 27.37], [-4.06, -9.68, 26.69], [-6.2, -10.38, 24.92], [-8.34, -11.08, 24.23], [-6.99, -11.79, 23.15], [-4.82, -11.09, 22.53], [-6.98, -11.81, 20.75], [-4.84, -11.12, 20.27], [-2.9, -1.24, 31.4], [-0.76, -0.54, 30.91], [-2.9, -1.24, 29.09], [-2.31, -3.35, 28.46], [-1.54, -1.94, 27.37], [-6.39, -1.24, 26.69], [-1.53, -1.94, 24.93], [-3.67, -2.65, 24.22], [-2.31, -3.36, 23.17], [-7.18, -2.64, 22.5], [-2.34, -3.37, 20.61], [-7.16, -2.63, 20.22], [-9.12, -12.49, 31.4], [-6.98, -11.79, 30.91], [-9.11, -12.49, 29.09], [-5.03, -1.94, 28.46], [-4.26, -0.53, 27.37], [-5.62, -12.49, 26.69], [-4.26, -0.54, 24.92], [-6.4, -1.25, 24.22], [-5.03, -1.95, 23.14], [-2.88, -1.25, 22.52], [-5.0, -1.88, 20.65], [-2.9, -1.23, 20.23], [-4.45, -4.05, 31.4], [-2.32, -3.35, 30.91], [-4.45, -4.05, 29.09], [-3.87, -6.16, 28.46], [-3.09, -4.75, 27.37], [-7.95, -4.05, 26.69], [-3.1, -4.77, 24.92], [-5.23, -5.46, 24.21], [-3.87, -6.17, 23.13], [-1.73, -5.46, 22.49], [-3.91, -6.25, 20.56], [-1.74, -5.45, 20.22], [-7.17, -2.65, 31.4], [-5.04, -1.94, 30.91], [-7.17, -2.64, 29.09], [-6.59, -4.75, 28.46], [-5.81, -3.35, 27.37], [-3.67, -2.64, 26.69], [-5.81, -3.35, 24.92], [-7.95, -4.05, 24.21], [-6.59, -4.75, 23.15], [-4.45, -4.06, 22.51], [-6.54, -4.7, 20.59], [-4.43, -4.05, 20.26], [-6.01, -6.87, 31.4], [-3.87, -6.16, 30.91], [-6.0, -6.86, 29.09], [-5.42, -8.97, 28.46], [-4.65, -7.57, 27.37], [-2.51, -6.86, 26.69], [-4.64, -7.56, 24.91], [-6.78, -8.26, 24.22], [-5.42, -8.97, 23.16], [-3.28, -8.27, 22.5], [-5.47, -9.03, 20.66], [-3.3, -8.3, 20.21], [-1.73, -5.46, 31.4], [-6.59, -4.76, 30.91], [-1.73, -5.46, 29.09], [-8.14, -7.57, 28.46], [-7.37, -6.16, 27.37], [-5.23, -5.46, 26.69], [-7.37, -6.16, 24.91], [-2.51, -6.86, 24.2], [-8.15, -7.56, 23.15], [-6.01, -6.86, 22.49], [-8.12, -7.51, 20.55], [-6.02, -6.87, 20.19]], "relaxed_positions_A": [[-6.12, -1.29, 7.0], [-4.37, -4.43, 7.57], [-4.37, -1.95, 8.95], [-6.12, -6.0, 9.15], [-6.12, -3.53, 10.5], [-4.37, -0.33, 11.1], [-4.41, -2.88, 14.11], [-9.59, -12.39, 14.8], [-6.2, -2.27, 16.08], [-4.34, -4.58, 16.2], [-4.39, -0.85, 17.69], [-6.18, -4.08, 18.06], [-2.62, -1.29, 7.0], [-7.87, -4.43, 7.57], [-0.87, -1.95, 8.95], [-2.62, -6.0, 9.15], [-2.62, -3.53, 10.5], [-0.87, -0.33, 11.1], [-0.87, -2.92, 14.06], [-6.11, -12.45, 14.62], [-2.59, -2.24, 16.01], [-7.9, -4.62, 16.15], [-0.89, -0.68, 17.68], [-2.58, -3.84, 18.05], [-6.12, -7.62, 7.0], [-4.37, -10.76, 7.57], [-4.37, -8.29, 8.95], [-6.12, -12.33, 9.15], [-6.12, -9.86, 10.5], [-4.37, -6.66, 11.1], [-4.4, -9.28, 14.11], [-6.13, -6.14, 14.65], [-6.11, -8.55, 16.08], [-4.52, -10.91, 16.25], [-4.29, -6.92, 17.64], [-5.99, -10.06, 18.25], [-2.62, -7.62, 7.0], [-7.87, -10.76, 7.57], [-7.87, -8.29, 8.95], [-9.62, -12.33, 9.15], [-9.62, -9.86, 10.5], [-7.87, -6.66, 11.1], [-7.86, -9.32, 14.18], [-2.65, -6.16, 14.63], [-2.67, -8.6, 16.06], [-7.62, -10.93, 16.31], [-7.91, -7.11, 17.66], [-9.6, -10.35, 18.0], [-3.27, -8.3, 31.52], [-8.13, -7.6, 31.04], [-3.27, -8.3, 29.22], [-9.68, -10.41, 28.59], [-8.91, -9.0, 27.5], [-6.77, -8.3, 26.82], [-8.91, -9.0, 25.06], [-4.05, -9.7, 24.35], [-9.68, -10.41, 23.3], [-7.56, -9.69, 22.66], [-9.67, -10.41, 20.71], [-7.57, -9.71, 20.44], [-4.83, -11.12, 31.52], [-9.69, -10.41, 31.04], [-4.83, -11.11, 29.22], [-0.75, -0.56, 28.59], [-3.47, -11.82, 27.5], [-8.32, -11.11, 26.82], [-3.47, -11.82, 25.07], [-5.6, -12.53, 24.35], [-0.75, -0.57, 23.29], [-9.12, -12.52, 22.65], [-0.76, -0.59, 20.63], [-9.09, -12.51, 20.41], [-7.55, -9.71, 31.52], [-5.41, -9.01, 31.04], [-7.55, -9.71, 29.22], [-6.96, -11.82, 28.59], [-6.19, -10.41, 27.5], [-4.05, -9.71, 26.82], [-6.19, -10.41, 25.05], [-8.33, -11.11, 24.35], [-6.97, -11.82, 23.28], [-4.81, -11.13, 22.66], [-6.96, -11.82, 20.83], [-4.82, -11.15, 20.45], [-2.89, -1.27, 31.52], [-0.75, -0.56, 31.04], [-2.88, -1.27, 29.22], [-2.3, -3.38, 28.59], [-1.52, -1.97, 27.5], [-6.38, -1.27, 26.82], [-1.53, -1.98, 25.05], [-3.66, -2.68, 24.34], [-2.3, -3.39, 23.28], [-7.16, -2.67, 22.63], [-2.32, -3.42, 20.71], [-7.15, -2.66, 20.38], [-9.1, -12.52, 31.52], [-6.97, -11.82, 31.04], [-9.1, -12.52, 29.22], [-5.02, -1.97, 28.59], [-4.24, -0.56, 27.5], [-5.6, -12.52, 26.82], [-4.24, -0.57, 25.05], [-6.38, -1.27, 24.35], [-5.01, -1.97, 23.26], [-2.87, -1.27, 22.64], [-4.97, -1.9, 20.72], [-2.88, -1.26, 20.38], [-4.44, -4.08, 31.52], [-2.3, -3.38, 31.04], [-4.44, -4.08, 29.22], [-3.86, -6.19, 28.59], [-3.08, -4.78, 27.5], [-7.94, -4.08, 26.82], [-3.08, -4.79, 25.05], [-5.22, -5.49, 24.33], [-3.86, -6.2, 23.26], [-1.72, -5.49, 22.63], [-3.89, -6.28, 20.67], [-1.71, -5.49, 20.4], [-7.16, -2.68, 31.52], [-5.02, -1.97, 31.04], [-7.16, -2.67, 29.22], [-6.58, -4.78, 28.59], [-5.8, -3.38, 27.5], [-3.66, -2.67, 26.82], [-5.8, -3.38, 25.05], [-7.93, -4.08, 24.34], [-6.57, -4.78, 23.27], [-4.44, -4.08, 22.63], [-6.52, -4.73, 20.71], [-4.42, -4.09, 20.42], [-5.99, -6.9, 31.52], [-3.86, -6.19, 31.04], [-5.99, -6.89, 29.22], [-5.41, -9.0, 28.59], [-4.63, -7.6, 27.5], [-2.5, -6.89, 26.82], [-4.63, -7.59, 25.05], [-6.77, -8.29, 24.34], [-5.41, -9.01, 23.28], [-3.27, -8.3, 22.64], [-5.44, -9.06, 20.77], [-3.28, -8.33, 20.39], [-1.72, -5.49, 31.52], [-6.58, -4.79, 31.04], [-1.72, -5.49, 29.22], [-8.13, -7.6, 28.59], [-7.35, -6.19, 27.5], [-5.22, -5.49, 26.82], [-7.35, -6.19, 25.05], [-2.5, -6.89, 24.34], [-8.13, -7.58, 23.27], [-6.0, -6.89, 22.62], [-8.1, -7.55, 20.63], [-5.99, -6.91, 20.36]], "largest_force_eV_per_A": 0.065}, "notes_on_the_results": {"warnings": ["MoTe₂ has few states at its Fermi level, which its faces, strain or doping can therefore move, and it's calculated without spin–orbit coupling."]}, "run_times": ["structure search with the learned potential PET-MAD and D3 (156 atoms): 198 s on 16 vCPUs (AMD EPYC).", "r²SCAN+rVV10 relaxation of a slab in our DFT code, 5 runs (48 to 156 atoms): 47 to 1,158 s each on 16 vCPUs (AMD EPYC, Intel Xeon).", "r²SCAN+rVV10 single point of a slab in our DFT code, 3 runs (108 to 156 atoms): 163 to 656 s each on 60 vCPUs (AMD EPYC, Intel Xeon).", "r²SCAN+rVV10 single point of a slab in our DFT code, 2 runs (48 atoms): 148 to 152 s each on 16 vCPUs (AMD EPYC, Intel Xeon)."]}